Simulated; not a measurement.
{"formula": "Na2SbF5", "space_group": "P2_12_12_1", "property": "large polarons", "method": {"name": "r²SCAN, by Fröhlich's model and Feynman's solution of it, from the band masses, the Born charges and the vibrations at Γ", "program": "dft", "known_error": "In our tests on six simple semiconductors and halides, the electrons' coupling lay within 20% of the value that follows from measurements in five (listed by Devreese, arXiv:cond-mat/0004497) and was half of it in CuCl (whose measured phonon we took from memory), and holes, edges of d or f bands and compounds of Pb, Bi or Po weren't tested."}, "notes": ["Spin–orbit coupling is left out. Where an edge is made of the levels of Sb, other than s levels, it can change that carrier's mass severalfold, and the other values change with the mass.", "Masses are in electron masses, at the polar phonons' energy from each band edge, and α is the Fröhlich coupling. The model leaves out short-range forces, which can trap a carrier whatever its α.", "Here k is in the reciprocal vectors of the cell that is given.", "The remaining notes are on the crystal's structure and ground state.", "The gap of a halide in r²SCAN is typically 25 to 35% too narrow, by our tests."], "caution": "The crystal's structure or ground state is in some doubt; see the notes after the results.", "values": {"electron_frohlich_coupling": 8.22, "electron_polaron_binding_meV": null, "electron_polaron_mass_m_e": null, "hole_frohlich_coupling": null, "hole_polaron_binding_meV": null, "hole_polaron_mass_m_e": null, "mean_longitudinal_polar_phonon_meV": 40}, "structure": {"cell": {"a": 5.414, "b": 8.092, "c": 11.098}, "sites": [["Na", "4a", 0.0027, 0.1103, 0.2385], ["Na", "4a", 0.0799, 0.6447, 0.9352], ["Sb", "4a", 0.0128, 0.0766, 0.8797], ["F", "4a", 0.1135, -0.0015, 0.7091], ["F", "4a", 0.1384, 0.5554, 0.4475], ["F", "4a", 0.1811, 0.36, 0.2058], ["F", "4a", 0.1735, 0.3627, 0.627], ["F", "4a", 0.2185, 0.1022, 0.4259]], "relaxed_in": "r²SCAN", "starting_structure": "a calculated one from the Materials Project"}, "ground_state": {"method": "r²SCAN", "program": "dft", "energy_above_hull_meV_per_atom": 0, "magnetic_order": "none"}, "notes_on_the_results": {"notes": ["ε∞ is 2.17 and ε₀ is 6.32, and 1/ε∞ − 1/ε₀, as a mean over directions, is 0.299. The longitudinal polar modes that screen most lie between 13 and 65 meV. One mean stands for them only roughly.", "Electrons, at the zone-boundary point k = (0.5, 0, 0.5): the conductivity mass is 1.8, and α uses ⟨√m⟩² = 1.9, over 2 bands. Summed over the polar modes, α is 8.22, and with a mean phonon of 40 meV the length √(ħ/2mω) is 7.0 Å. The polaron is bound by 400 meV, and its mass is 100. The bands' mixing, which is left out, would make the polaron heavier. By direction and band, the masses run from about 0.81 to 4.9 or more, so one mass stands for them only roughly. The polaron's binding and mass count as no value, since so strongly coupled a carrier may well trap itself and hop, which a large polaron's model doesn't describe. Another valley at a point near k = (0, 0.46, 0), 0.07 eV further from the gap, is left out.", "Holes, at a point near k = (0.42, 0, 0): their bands are flat in some direction, so they have no mass, and the model doesn't apply.", "The remaining notes are on the crystal's structure and ground state.", "Learned potentials relaxed some other structures of this formula and put them higher, and DFT didn't calculate them, so one may still be lower."]}, "run_times": {"this_property": ["r²SCAN DFPT Γ-point phonons, permittivity and Born charges with their ground state (32 atoms, 24 k-points, further k-points of its own for the field's response): 2.2 min on 16 vCPUs (Intel Xeon).", "r²SCAN single point with band energies, 4 runs (32 atoms, 24 k-points): from 10 s (bands at 14 k-points) to 56 s (bands at 56 k-points) on 16 vCPUs, summing to 2.0 min.", "r²SCAN single point with band energies, 2 runs (32 atoms, 24 k-points): 14 s (bands at 1 k-point) and 17 s (bands at 4 k-points) on 4 vCPUs (AMD EPYC).", "Together these used 70 vCPU-minutes."]}}